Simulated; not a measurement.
{"material": "amorphous SiO₂/largely crystalline HfO₂ with an oxide layer of 75% Sr and 25% Sc", "family": "dipole layers between amorphous silica and largely crystalline hafnia", "design": {"dopant": "Sc", "codopant": "Sr", "share": 75}, "added_cations_1e14_per_cm2": {"Sc": 1.81, "Sr": 5.44}, "method": "Learned potentials made this structure. NEP89 quenched the two films, and PET-MAD relaxed them, and then, with every mass set to 25 u, melted the middle of the stack at 5000 K, held it at 3200 K for 4.5 ps, cooled it to 1400 K in 9 ps and then to 100 K, and relaxed it. r²SCAN at 500 eV (PAW, Γ point, dipole correction) then relaxed it for up to 12 steps, towards 0.12 eV/Å. Atoms tagged 0 stayed where the potentials put them, and those tagged 2 moved as one body. The undoped stacks' and crystalline oxides' values were calculated beforehand in the DFT code, with the same PAW files. A threshold shift is the vacuum step of a blank, which is the same stack with a layer of HfO₂, less this stack's.", "check_against_measurements": "This method missed its check: for six elements, differences between mean shifts were 0.32 V off, where 0.25 was allowed and predicting no change gives 0.44. That supports a large change's direction, and not its size. The other quantities are unchecked. Measured with Sc alone, in other stacks: −0.05 V for a whole film of its oxide, with fixed charge taken out (Adachi et al., ECS Transactions 11(4), 157, 2007). Measured with Sr alone, in other stacks: the most negative of five caps of unknown dose (Kirsch et al., Applied Physics Letters, 2008), whose shifts were 0.25 to 0.6 V in size (Sivasubramani et al., VLSI Symposium 2007).", "limits": "There is no silicon channel, gate metal or fixed charge, and the layer was put at the interface by hand. The potentials have no explicit long-range electrostatics. PET-MAD's energies favour large dipoles more than r²SCAN's do, so it probably exaggerates differences between layers. The slab's free faces can set its gap. The melt's height is fixed by an assumed volume for each oxide, which the added thickness mostly repeats.", "note": "This is one small glass. Its step scatters from glass to glass by 0.6 to 1.2 V, depending on the layer, so only the mean of many is a prediction. A state's shares are as the DFT code divides it among the atoms, and another division would give other shares.", "zero_of_the_shifts": "The blank only adds HfO₂ to HfO₂, which should shift nothing, yet its vacuum step lies 0.26 ± 0.05 V from that of the stack with no layer, for an unknown cause. So the zero of these shifts is unsure by about that much, and those from the blank were mostly more negative than the measured ones.", "threshold_shift_of_all_cells_V": {"mean": -0.955, "standard_error": 0.077, "cells": 127, "mean_from_the_stack_with_no_layer": -0.691}, "r2SCAN": {"vacuum_step_hafnia_less_silica_eV": -1.317, "slab_gap_eV": 3.963, "highest_filled_state_shares": {"Si": 0.0, "O": 0.92, "Hf": 0.02, "Sr": 0.01, "Sc": 0.04}, "lowest_empty_state_shares": {"Si": 0.0, "O": 0.4, "Hf": 0.6, "Sr": 0.0, "Sc": 0.0}, "threshold_shift_V": -0.478, "largest_force_left_eV_per_angstrom": 0.042, "dopants": {"Sc": {"effective_coordination_number": 4.17, "oxygen_bond_angstrom": 2.084, "share_of_its_oxygens_on_Si": 0.33, "share_of_its_oxygens_on_Hf": 0.58}, "Sr": {"effective_coordination_number": 5.0, "oxygen_bond_angstrom": 2.53, "share_of_its_oxygens_on_Si": 0.63, "share_of_its_oxygens_on_Hf": 0.52}}, "Si_O_Si_bridges": 40, "oxygens_on_one_Si": 16, "O_O_bonds": 0}, "structure_from_the_learned_potentials": {"cell_angstrom": [10.5, 10.5, 29.0], "elements": "Si O O Si O O Si O O O O O O O O O O O Si Si O Si O O O O Si Si O O Si O O Si Si O Si O Si Si O O O O Si Si O O O O O O O Si Si O O O Si Si Si O O Si O O O Si O O O Si O O O O Hf O O O O Hf O O O O Hf O O O O O O Hf O Hf O O Hf O O O O Hf Hf Hf Hf Hf O Hf Hf Hf Hf O Hf Hf Hf O Hf O O O O Hf O Hf O O O O O O O O O O Hf O O Hf O Hf O O Sr Sc O Sr Sr Sr O O Sr O O O Sr O Sc O O", "tags": "00100110100011011001000010011011101100100111100001101101110010010111010111121121111211222212122221221222112121112122112211122111221212221122211211111111111111111", "positions_angstrom": [[9.808, 4.388, 6.05], [6.827, 3.411, 7.844], [0.274, 5.7, 12.768], [0.954, 9.727, 6.497], [6.502, 7.398, 5.501], [4.83, 6.609, 9.986], [2.918, 4.421, 9.07], [2.878, 5.903, 8.406], [8.425, 7.63, 9.832], [0.759, 0.532, 5.512], [5.803, 4.938, 6.053], [9.678, 7.114, 7.505], [5.059, 5.64, 12.502], [1.534, 3.618, 8.939], [9.866, 4.404, 7.665], [3.286, 8.488, 9.227], [3.448, 1.543, 15.151], [4.779, 7.23, 7.338], [6.358, 0.833, 6.485], [9.693, 1.914, 10.689], [8.28, 4.0, 5.656], [10.03, 7.358, 5.942], [0.396, 3.266, 5.557], [7.738, 0.859, 7.384], [5.967, 4.345, 10.36], [0.888, 8.255, 5.816], [6.811, 3.658, 6.247], [7.631, 1.505, 13.061], [3.141, 9.524, 16.213], [4.859, 0.7, 7.201], [10.478, 4.239, 9.12], [1.976, 9.631, 11.216], [7.694, 2.819, 13.99], [3.263, 0.778, 7.636], [5.802, 3.284, 9.13], [3.174, 4.723, 10.724], [3.914, 7.117, 8.682], [10.159, 9.804, 7.519], [5.065, 1.246, 11.19], [6.037, 6.415, 6.696], [4.265, 3.652, 8.663], [8.75, 5.211, 14.438], [5.814, 1.819, 9.806], [9.381, 3.256, 9.839], [4.789, 5.289, 11.008], [0.844, 1.93, 6.362], [7.196, 6.24, 7.855], [6.655, 10.052, 5.504], [10.175, 5.834, 5.375], [0.618, 2.347, 11.396], [10.424, 7.307, 14.888], [2.39, 1.992, 6.925], [8.896, 7.576, 12.921], [9.669, 6.398, 13.766], [7.415, 8.677, 5.898], [8.754, 0.68, 17.828], [0.321, 5.432, 10.131], [3.069, 0.675, 9.23], [9.21, 0.554, 8.031], [8.287, 7.394, 8.273], [4.049, 0.397, 16.032], [6.299, 2.237, 5.641], [8.869, 8.301, 5.254], [3.191, 9.834, 10.207], [10.222, 1.77, 7.562], [8.785, 1.575, 11.962], [6.228, 1.311, 12.336], [8.122, 3.883, 15.16], [7.6, 8.695, 7.541], [9.366, 0.644, 9.67], [2.43, 9.941, 7.165], [6.53, 9.655, 14.574], [6.39, 5.358, 20.048], [10.471, 0.719, 14.645], [4.838, 3.339, 18.449], [6.334, 9.019, 23.735], [6.371, 4.58, 17.899], [2.683, 2.817, 19.704], [2.836, 9.022, 23.736], [9.869, 2.771, 19.85], [7.779, 0.16, 13.988], [1.327, 4.221, 11.879], [7.73, 3.16, 18.619], [4.581, 6.616, 21.732], [4.165, 0.702, 17.714], [1.295, 8.18, 18.312], [4.579, 2.619, 23.308], [9.832, 6.58, 23.693], [1.083, 9.341, 21.923], [2.833, 3.767, 23.746], [9.822, 5.364, 20.07], [6.33, 1.326, 23.679], [5.603, 0.029, 15.651], [2.833, 10.456, 22.203], [1.075, 1.371, 21.723], [6.335, 10.457, 22.206], [4.579, 1.366, 21.723], [6.414, 7.967, 19.932], [9.834, 10.461, 22.209], [9.834, 9.024, 23.741], [4.05, 8.434, 18.841], [4.584, 9.339, 21.917], [8.083, 1.37, 21.727], [4.584, 7.873, 23.313], [1.053, 1.7, 19.615], [8.184, 1.522, 19.588], [1.08, 2.619, 23.313], [10.276, 1.259, 16.489], [6.328, 3.767, 23.736], [0.948, 6.605, 19.628], [8.086, 6.896, 19.606], [9.661, 4.133, 18.302], [8.086, 7.873, 23.314], [5.296, 6.231, 17.792], [6.331, 5.207, 22.212], [2.832, 5.208, 22.219], [4.432, 1.726, 19.53], [2.168, 3.675, 13.422], [1.084, 7.875, 23.318], [9.831, 1.328, 23.684], [8.231, 5.586, 17.99], [2.825, 0.251, 20.01], [10.177, 9.567, 16.492], [9.833, 5.21, 22.22], [8.086, 6.619, 21.731], [9.91, 9.333, 18.486], [9.836, 0.183, 20.102], [6.283, 0.737, 19.822], [8.084, 4.093, 21.926], [8.087, 9.342, 21.921], [1.026, 0.392, 18.05], [2.833, 6.58, 23.689], [8.297, 8.314, 18.169], [2.829, 1.325, 23.674], [1.082, 4.094, 21.931], [6.336, 6.577, 23.684], [2.71, 9.65, 18.228], [9.905, 7.898, 20.0], [4.578, 4.09, 21.921], [8.081, 2.621, 23.313], [9.83, 3.77, 23.745], [4.826, 6.781, 19.63], [0.807, 2.82, 17.717], [1.079, 6.622, 21.735], [6.267, 9.28, 17.801], [2.613, 4.186, 18.0], [0.832, 5.432, 17.977], [2.032, 1.073, 13.097], [1.917, 6.926, 16.116], [0.07, 7.736, 10.891], [4.683, 10.141, 10.877], [7.505, 8.767, 15.51], [4.333, 3.818, 14.437], [5.703, 8.983, 13.441], [6.712, 4.191, 15.92], [9.211, 3.208, 16.213], [6.616, 7.719, 11.748], [3.129, 4.858, 16.335], [9.363, 9.155, 14.804], [2.858, 5.757, 19.872], [3.833, 2.041, 11.766]]}, "structure_after_r2SCAN": {"cell_angstrom": [10.5, 10.5, 29.0], "elements": "Si O O Si O O Si O O O O O O O O O O O Si Si O Si O O O O Si Si O O Si O O Si Si O Si O Si Si O O O O Si Si O O O O O O O Si Si O O O Si Si Si O O Si O O O Si O O O Si O O O O Hf O O O O Hf O O O O Hf O O O O O O Hf O Hf O O Hf O O O O Hf Hf Hf Hf Hf O Hf Hf Hf Hf O Hf Hf Hf O Hf O O O O Hf O Hf O O O O O O O O O O Hf O O Hf O Hf O O Sr Sc O Sr Sr Sr O O Sr O O O Sr O Sc O O", "tags": "00100110100011011001000010011011101100100111100001101101110010010111010111121121111211222212122221221222112121112122112211122111221212221122211211111111111111111", "positions_angstrom": [[9.808, 4.388, 6.05], [6.827, 3.411, 7.844], [0.558, 5.669, 12.717], [0.954, 9.727, 6.497], [6.502, 7.398, 5.501], [4.821, 6.597, 9.985], [2.918, 4.42, 9.056], [2.878, 5.903, 8.406], [8.468, 7.594, 9.832], [0.759, 0.532, 5.512], [5.803, 4.938, 6.053], [9.678, 7.114, 7.505], [5.084, 5.556, 12.49], [1.549, 3.602, 8.92], [9.866, 4.404, 7.665], [3.323, 8.506, 9.219], [3.685, 1.357, 15.012], [4.779, 7.23, 7.338], [6.358, 0.833, 6.485], [9.766, 1.861, 10.647], [8.28, 4.0, 5.656], [10.03, 7.358, 5.942], [0.396, 3.266, 5.557], [7.738, 0.859, 7.384], [6.0, 4.359, 10.333], [0.888, 8.255, 5.816], [6.811, 3.658, 6.247], [7.745, 1.367, 13.019], [3.478, 9.355, 16.083], [4.859, 0.7, 7.201], [10.489, 4.218, 9.113], [1.998, 9.612, 11.196], [7.902, 2.618, 14.01], [3.263, 0.778, 7.636], [5.81, 3.282, 9.125], [3.197, 4.712, 10.707], [3.914, 7.117, 8.682], [10.159, 9.804, 7.519], [5.128, 1.275, 11.213], [6.037, 6.415, 6.696], [4.265, 3.652, 8.663], [9.02, 5.023, 14.282], [5.858, 1.823, 9.815], [9.418, 3.21, 9.828], [4.799, 5.271, 10.982], [0.844, 1.93, 6.362], [7.196, 6.24, 7.855], [6.655, 10.052, 5.504], [10.175, 5.834, 5.375], [0.704, 2.244, 11.327], [10.668, 7.14, 14.892], [2.39, 1.992, 6.925], [9.15, 7.462, 12.918], [9.937, 6.273, 13.737], [7.415, 8.677, 5.898], [9.116, 0.546, 17.7], [0.331, 5.399, 10.122], [3.08, 0.683, 9.229], [9.21, 0.554, 8.031], [8.287, 7.394, 8.273], [4.35, 0.242, 15.895], [6.299, 2.237, 5.641], [8.869, 8.301, 5.254], [3.221, 9.845, 10.203], [10.222, 1.77, 7.562], [8.829, 1.521, 11.879], [6.276, 1.298, 12.384], [8.411, 3.729, 15.09], [7.6, 8.695, 7.541], [9.402, 0.592, 9.65], [2.43, 9.941, 7.165], [6.777, 9.455, 14.467], [6.78, 5.232, 19.913], [10.647, 0.594, 14.508], [5.228, 3.161, 18.326], [6.738, 8.88, 23.596], [6.73, 4.443, 17.814], [3.066, 2.662, 19.562], [3.24, 8.883, 23.598], [10.261, 2.63, 19.726], [7.964, -0.06, 13.777], [1.455, 4.099, 11.86], [8.108, 3.022, 18.516], [4.985, 6.477, 21.594], [4.496, 0.577, 17.56], [1.689, 8.021, 18.172], [4.983, 2.48, 23.17], [10.236, 6.441, 23.555], [1.486, 9.202, 21.785], [3.236, 3.628, 23.607], [10.22, 5.225, 19.933], [6.734, 1.187, 23.541], [5.902, -0.092, 15.503], [3.237, 10.317, 22.064], [1.479, 1.232, 21.585], [6.738, 10.318, 22.068], [4.982, 1.227, 21.584], [6.812, 7.831, 19.776], [10.238, 10.322, 22.071], [10.238, 8.885, 23.602], [4.458, 8.326, 18.722], [4.988, 9.2, 21.779], [8.487, 1.231, 21.588], [4.988, 7.734, 23.174], [1.436, 1.55, 19.478], [8.572, 1.389, 19.465], [1.484, 2.48, 23.175], [10.612, 1.113, 16.375], [6.731, 3.628, 23.597], [1.345, 6.454, 19.489], [8.484, 6.764, 19.468], [10.038, 3.99, 18.178], [8.489, 7.734, 23.175], [5.552, 6.021, 17.68], [6.735, 5.068, 22.074], [3.235, 5.069, 22.08], [4.808, 1.562, 19.398], [2.211, 3.514, 13.419], [1.487, 7.736, 23.18], [10.235, 1.189, 23.545], [8.608, 5.449, 17.865], [3.207, 0.1, 19.873], [10.542, 9.441, 16.353], [10.237, 5.071, 22.081], [8.49, 6.48, 21.592], [10.308, 9.174, 18.354], [10.232, 0.04, 19.961], [6.673, 0.583, 19.686], [8.487, 3.954, 21.788], [8.491, 9.202, 21.782], [1.403, 0.235, 17.912], [3.237, 6.441, 23.551], [8.688, 8.181, 18.03], [3.232, 1.186, 23.536], [1.486, 3.955, 21.793], [6.74, 6.438, 23.545], [3.085, 9.492, 18.096], [10.307, 7.757, 19.865], [4.982, 3.951, 21.782], [8.485, 2.482, 23.174], [10.234, 3.631, 23.607], [5.2, 6.664, 19.501], [1.168, 2.666, 17.582], [1.483, 6.482, 21.597], [6.671, 9.221, 17.709], [2.993, 4.029, 17.864], [1.234, 5.277, 17.849], [2.148, 0.964, 13.045], [2.302, 6.737, 15.925], [0.179, 7.698, 10.828], [4.664, 10.201, 10.927], [7.784, 8.64, 15.433], [4.527, 3.605, 14.239], [5.914, 8.706, 13.411], [7.03, 4.097, 15.846], [9.541, 3.085, 16.108], [6.882, 7.373, 11.811], [3.444, 4.644, 16.162], [9.634, 9.012, 14.715], [3.247, 5.618, 19.761], [3.942, 2.157, 11.771]]}, "run_times": ["melt and quench of 2 cells with the learned potential PET-MAD, 64 runs (161 atoms): 1,983 to 5,101 s each on 4 vCPUs (AMD EPYC, Intel Xeon).", "r²SCAN relaxation, 127 runs (161 atoms): 94 to 748 s each on 16 vCPUs (AMD EPYC, Intel Xeon).", "HSE06 single point, 4 runs (161 atoms): 388 to 964 s each on 16 vCPUs (AMD EPYC, Intel Xeon)."]}